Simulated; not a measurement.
{"formula": "EuOF", "space_group": "R-3m", "property": "Bader charges", "method": {"name": "r²SCAN, with Bader's analysis of the density", "program": "our DFT code", "known_error": "In our tests on over 100 crystals, our DFT code's and VASP's mean charges of an element differed by 0.01 e in the median, and by about 0.3 e at most, in perchlorates, where our DFT code's match a calculation with all the electrons."}, "notes": ["A Bader charge is not an oxidation state: in a salt it's usually smaller, and in an alloy it also counts how the atoms share the space.", "Our own script averages the atoms' charges, and gives any maximum of the density on a bond between two like atoms of a non-metal or metalloid to those atoms.", "The remaining notes are on the crystal's structure and ground state.", "r²SCAN puts Eu's filled 4f levels too high, which narrows the gap of a compound of divalent Eu or closes it, and its volume can be 5% too small. It also binds trivalent Eu too weakly, by about 0.6 eV for each Eu atom beyond its usual error, in our test against measurement.", "Beside the open 4f shell of trivalent Ce, Eu or Yb, the gap in r²SCAN usually opens at the 4f levels, and was 4 to 8 times too narrow in our tests on five oxides.", "r²SCAN can choose the wrong magnetic order, or give one to a crystal that really has none."], "caution": "The crystal's structure or ground state is in some doubt; see the notes after the results.", "values": {"mean_charges_e": {"Eu": 2.14, "O": -1.32, "F": -0.82}, "mean_basin_volumes_Å3": {"Eu": 14.8, "O": 14.3, "F": 13.0}}, "structure": {"cell": {"a": 3.892, "c": 19.261}, "sites": [["Eu", "6c", 0, 0, 0.2421], ["O", "6c", 0, 0, 0.1224], ["F", "6c", 0, 0, 0.3705]], "relaxed_in": "r²SCAN", "starting_structure": "a calculated one from the Materials Project"}, "ground_state": {"method": "r²SCAN", "program": "our DFT code", "energy_above_hull_meV_per_atom": 0, "magnetic_order": "antiferromagnetic", "kind_of_order_is_decided_in_this_method": false}, "notes_on_the_results": {"notes": ["The remaining notes are on the crystal's structure and ground state.", "Its Eu has a moment of about 6 μB, which marks it as trivalent, or nearly so. The real trivalent ion has no moment in its ground state, since its orbital moment, which is left out here, cancels its spin. r²SCAN also puts its one empty majority-spin 4f level at or just above the Fermi level, which closes any real gap or makes it far too narrow.", "The magnetic order is undecided, since the lowest states are too close to rank with confidence.", "The gap depends on the order: in r²SCAN and on the same k-points, another state, with a net moment of 6.0 μB per formula unit, has a gap that is 0.15 eV narrower."]}, "run_times": {"this_property": ["Our DFT code, r²SCAN single point with Bader charges (12 atoms, 256 k-points, spin-polarised): 27 s on 4 vCPUs (AMD EPYC)."]}}